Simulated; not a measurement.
{"formula": "Cs2MgI2Br2", "space_group": "I4/mmm", "property": "orbital make-up of the electronic states", "method": {"name": "r²SCAN+rVV10, with Löwdin's projections of the states", "program": "our DFT code", "known_error": "In our tests on 61 crystals, our DFT code and VASP agreed within 0.05 eV on a centre and 1 point on a share nine times in ten, but another choice of orbitals often changes a share by 10 to 60% of itself, and typically moves a centre by 0.1 eV, or by 0.3 for an early metal's d and 0.7 for a metal's p."}, "notes": ["Our DFT code projects the states on free atoms' orbitals, made orthogonal by Löwdin's method, and our own script averages over energy, so counts and shares are approximate.", "A shell's centre is the mean energy of the middle 80% of its filled states, over all its element's atoms, and its marks are the means around their 10% and 90% points. Its count includes its share of the bonds, so a formally empty shell has one too.", "Energies are from the valence-band top, and states are counted down to −17 eV. A shell may have gaps between its marks, so its centre is a mean and needn't be a level. Weight in a distant band can pull a mark far out, and the centre too.", "The shares of the highest filled and the lowest empty state are means over any states that are degenerate with them. Those within 0.3 eV can differ, since a flatter band nearby can outweigh that state.", "The empty d shell of Cs isn't projected on, so the other atoms' shares take in part of that weight.", "These states are calculated without spin–orbit coupling, which would split Br 4p, Cs 5p and I 5p.", "The remaining notes are on the crystal's structure and ground state.", "The gap of a halide in r²SCAN+rVV10 is typically 25 to 35% too narrow, by our tests.", "With spin–orbit coupling a gap in r²SCAN+rVV10 is usually too narrow, so it needn't be nearer the real one than the gap without."], "caution": "Some of these results are doubtful; see the notes after them.", "values": {"filled_shells": {"Cs 5p": {"electrons_per_atom": 6.0, "centre_eV": -7.39, "lower_mark_eV": -7.5, "upper_mark_eV": -7.3}, "I 5p": {"electrons_per_atom": 5.7, "centre_eV": -1.34, "lower_mark_eV": -3.1, "upper_mark_eV": -0.4}, "Br 4p": {"electrons_per_atom": 5.8, "centre_eV": -1.48, "lower_mark_eV": -2.5, "upper_mark_eV": -0.6}}, "shares_within_0.3_eV_of_the_valence_band_top_percent": {"I 5p": 96, "Br 4p": 3, "the rest": 1}, "shares_within_0.3_eV_of_the_conduction_band_bottom_percent": {"Br 4p": 10, "I 5p": 2, "the rest": 88}, "shares_of_the_highest_filled_state_percent": {"I 5p": 99, "the rest": 1}, "shares_of_the_lowest_empty_state_percent": {"Br 4p": 8, "the rest": 92}}, "structure": {"cell": {"a": 5.797, "c": 17.522}, "sites": [["Cs", "4e", 0, 0, 0.3534], ["Mg", "2a", 0, 0, 0], ["I", "4c", 0, 0.5, 0], ["Br", "4e", 0, 0, 0.1515]], "relaxed_in": "r²SCAN+rVV10", "starting_structure": "a calculated one from the Alexandria database"}, "ground_state": {"method": "r²SCAN+rVV10", "program": "our DFT code", "energy_above_hull_meV_per_atom": 84, "magnetic_order": "none"}, "notes_on_the_results": {"notes": ["The highest energy at which Cs 5p holds most of the states is −7.31 eV, and the next band begins 3.05 eV above that.", "The rest of the states lies in shells that aren't named, such as most elements' outer s, or in no orbital, as between the atoms. At the conduction-band bottom it is so large that the named shells are a poor description. Most metals' empty p shells aren't projected on, so their neighbours' counts and shares take in part of that weight."]}, "run_times": {"this_property": ["Our DFT code, r²SCAN+rVV10 single point with density of states (7 atoms, 5×5×5 k-mesh, 10×10×10 k-mesh for the density of states): 11 s on 16 vCPUs (Intel Xeon)."]}}